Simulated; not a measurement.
{"formula": "Li2MnSn3O8", "space_group": "R-3m", "property": "orbital make-up of the electronic states", "method": {"name": "r²SCAN+U (U = 1.7 eV on Mn), with Löwdin's projections of the states", "program": "our DFT code", "known_error": "In our tests on eleven compounds of Cr to Ni, VASP's U, which acts on other orbitals than our DFT code's, gave the d states 1 to 9 points more of the valence edge, in one made the lowest empty state another band's, and moved the d states' centre up by up to 0.4 eV and the anion's p down by up to 0.6 in the five where those were compared, while another choice of orbitals often changes a share by 10 to 60% of itself."}, "notes": ["Our DFT code projects the states on free atoms' orbitals, made orthogonal by Löwdin's method, and our own script averages over energy, so counts and shares are approximate.", "A shell's centre is the mean energy of the middle 80% of its filled states, over all its element's atoms, and its marks are the means around their 10% and 90% points. Its count includes its share of the bonds, so a formally empty shell has one too.", "What a shell has below the lowest energy that is counted, as in the 2s bands of N, O and F, is left out, so its count can be short.", "Energies are from the valence-band top, and states are counted down to −12 eV, or −17 for Sn 5s. A shell may have gaps between its marks, so its centre is a mean and needn't be a level. Weight in a distant band can pull a mark far out, and the centre too.", "The U lowers the filled states of the shell that it acts on and raises the empty ones, so these figures depend on its size.", "The shares of the highest filled and the lowest empty state are means over any states that are degenerate with them. Those within 0.3 eV can differ, since a flatter band nearby can outweigh that state.", "These states are calculated without spin–orbit coupling, which would split Sn 5p.", "The remaining notes are on the crystal's structure and ground state.", "In our tests on oxides of divalent Mn or Ni, the gap in r²SCAN with a U was mostly too narrow, by up to 1.8 eV.", "r²SCAN+U can choose the wrong magnetic order, or give one to a crystal that really has none."], "caution": "Some of these results are doubtful; see the notes after them.", "structure": {"cell": {"a": 6.242, "c": 15.41}, "sites": [["Li", "6c", 0, 0, 0.3853], ["Mn", "3a", 0, 0, 0], ["Sn", "9d", 0.5, 0, 0.5], ["O", "6c", 0, 0, 0.24], ["O", "18h", 0.1533, 0.8467, 0.0935]], "relaxed_in": "r²SCAN+U (U = 1.7 eV on Mn)", "starting_structure": "a calculated one, made by putting other elements into a structure from the Materials Project or the Crystallography Open Database and relaxing it with the learned potential PET-OMat"}, "values": {"filled_shells": {"Mn 3d": {"electrons_per_atom": 5.2, "centre_eV": -2.34, "lower_mark_eV": -4.9, "upper_mark_eV": -0.1}, "Sn 5s": {"electrons_per_atom": 0.7, "centre_eV": -7.67, "lower_mark_eV": -8.2, "upper_mark_eV": -6.6}, "Sn 5p": {"electrons_per_atom": 0.9, "centre_eV": -5.23, "lower_mark_eV": -6.2, "upper_mark_eV": -3.7}, "O 2p": {"electrons_per_atom": 5.1, "centre_eV": -3.79, "lower_mark_eV": -6.6, "upper_mark_eV": -2.4}}, "shares_within_0.3_eV_of_the_valence_band_top_percent": {"Mn 3d": 51, "O 2p": 44, "Sn 5p": 1, "the rest": 3}, "shares_within_0.3_eV_of_the_conduction_band_bottom_percent": {"Sn 5s": 25, "O 2p": 18, "Mn 3d": 2, "Sn 5p": 1, "the rest": 54}, "shares_of_the_highest_filled_state_percent": {"Mn 3d": 51, "O 2p": 46, "Sn 5p": 1, "the rest": 2}, "shares_of_the_lowest_empty_state_percent": {"Sn 5s": 25, "O 2p": 15, "Mn 3d": 2, "the rest": 58}}, "ground_state": {"method": "r²SCAN+U", "program": "our DFT code", "energy_above_hull_meV_per_atom": 28, "magnetic_order": "antiferromagnetic"}, "notes_on_the_results": {"notes": ["The rest of the states lies in shells that aren't named, such as most elements' outer s, or in no orbital, as between the atoms. At the conduction-band bottom it is so large that the named shells are a poor description. Most metals' empty p shells aren't projected on, so their neighbours' counts and shares take in part of that weight."]}, "run_times": {"this_property": ["Our DFT code, r²SCAN+U single point with density of states (28 atoms, 5×5×5 k-mesh, 11×11×11 k-mesh for the density of states, spin-polarised): 85 s on 16 vCPUs (Intel Xeon)."]}}